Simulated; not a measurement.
{"formula": "DyRu2Ge2", "space_group": "I4/mmm", "property": "Mössbauer parameters", "of": {"nucleus": "99Ru"}, "method": {"name": "r²SCAN", "program": "our DFT code", "known_error": "In our tests its isomer shifts missed 11 measured ones by 0.06 mm/s on average, of a range of 1.9."}, "notes": ["The parameters are for atoms at rest. Velocities are for the γ ray of 89.4 keV. The coupling is eQVzz, for the excited level's tabulated quadrupole moment Q of +231 mb (Stone, IAEA, INDC(NDS)-0833, 2021).", "The isomer shift is against Ru metal, from the density at the nucleus by a straight line that is fitted to the measured shifts of 11 sites. Four of those are complex ions, which we calculated in salts of our own choice. We haven't compared this nucleus's calculated couplings with measured ones. Any hyperfine field from the 4f moments of Dy is left out.", "The remaining notes are on the crystal's structure and ground state.", "Dy is calculated as trivalent, with its 4f electrons held in the core, so their moment and levels are left out. Its PAW file is pslibrary's, regenerated with an added f projector that was set by agreement with VASP."], "values": {"sites": {"Ru": {"isomer_shift_mm_per_s": -0.45, "quadrupole_coupling_mm_per_s": 0.35, "Vzz_1e21_V_per_m2": 4.54, "asymmetry": 0, "Vzz_axis": "along c"}}}, "structure": {"cell": {"a": 4.236, "c": 9.78}, "sites": [["Dy", "2a", 0, 0, 0], ["Ru", "4d", 0, 0.5, 0.25], ["Ge", "4e", 0, 0, 0.3692]], "relaxed_in": "r²SCAN", "starting_structure": "a calculated one from the Materials Project"}, "ground_state": {"method": "r²SCAN", "program": "our DFT code", "energy_above_hull_meV_per_atom": 0, "magnetic_order_without_4f_moments": "none"}, "notes_on_the_results": {"notes": ["By Löwdin's projections, Ru's d orbitals hold 7.53 electrons, and dxy + dx²−y² − (dxz + dyz)/2 − dz² is −0.17, with z along the axis of Vzz. These counts move charge from anions to cations, so they compare only between sites with like neighbours, and to about 0.03 electron. A positive imbalance makes Vzz more positive, but uneven p orbitals, which aren't counted, often outweigh it."]}, "run_times": {"this_property": ["Our DFT code, r²SCAN single point with electric field gradients, 2 runs (5 atoms): 13 s (2,025 k-points) and 24 s (4,500 k-points) on 4 vCPUs (AMD EPYC).", "Our DFT code, r²SCAN single point (5 atoms, 972 k-points): 14 s on 4 vCPUs (AMD EPYC).", "Together these used 3.4 vCPU-minutes."]}}